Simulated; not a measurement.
{"formula": "BeZnSn2As4", "space_group": "I-4", "property": "quasiparticle band gap", "method": {"name": "G₀W₀ from r²SCAN, without phonons or spin–orbit coupling, but for the values that name the coupling", "program": "dft", "known_error": "In our tests on 16 semiconductors with heavy atoms, none an oxide, G₀W₀ from r²SCAN missed the measured band gap by 0.2 eV on average without spin–orbit coupling, and by 0.13 with it."}, "notes": ["For the gap with spin–orbit coupling, each band edge is moved as the coupling moves it in r²SCAN.", "The DFT code gives the quasiparticle levels, and our own scripts extrapolate them in plane waves and k-points and interpolate them onto a denser mesh of k-points."], "values": {"band_gap_eV": 1.22, "gap_type": "direct", "valence_top_at": "Γ", "conduction_bottom_at": "Γ", "least_direct_gap_eV": 1.22, "numerical_error_eV": 0.07, "quasiparticle_weight_at_valence_top": 0.76, "quasiparticle_weight_at_conduction_bottom": 0.77, "gap_between_the_same_states_in_r²SCAN_eV": 0.8, "gap_between_the_same_states_with_bare_exchange_eV": 5.7, "band_gap_with_spin_orbit_eV": 1.12, "least_direct_gap_with_spin_orbit_eV": 1.12}, "structure": {"cell": {"a": 5.73, "c": 11.554}, "sites": [["Be", "2a", 0, 0, 0], ["Zn", "2c", 0, 0.5, 0.25], ["Sn", "2b", 0, 0, 0.5], ["Sn", "2d", 0, 0.5, 0.75], ["As", "8g", 0.2119, 0.2362, 0.1197]], "relaxed_in": "r²SCAN", "starting_structure": "a calculated one from the Open Quantum Materials Database"}, "ground_state": {"method": "r²SCAN", "program": "dft", "energy_above_hull_meV_per_atom": 5, "band_gap_eV": 0.8, "band_gap_with_spin_orbit_eV": 0.69, "magnetic_order": "none"}, "notes_on_the_results": {"notes": ["On 72 k-points, with the screening and the empty bands cut off at 100 eV, G₀W₀'s gap is an unconverged 1.23 eV. Extrapolating the mesh, from 32 and 72 points, changes that by +0.05 eV. Extrapolating the basis, by runs with harder PAW files and cutoffs of up to 260 eV on a coarser mesh, and by a remainder that is fitted to higher cutoffs in small cells, changes it by −0.05 eV. The numerical error is about ±0.07 eV, mostly from the basis."]}, "run_times": {"this_property": ["G₀W₀@r²SCAN quasiparticle energies with their ground state, 4 runs (8 atoms): from 12 s (4 k-points, 482 bands, 100 eV screening cutoff) to 63 s (4 k-points, 977 bands, 165 eV screening cutoff) on 4 vCPUs (AMD EPYC), summing to 2.5 min.", "G₀W₀@r²SCAN quasiparticle energies with their ground state, 2 runs (8 atoms): 31 s (4 k-points, 1,870 bands, 260 eV screening cutoff) and 37 s (72 k-points, 482 bands, 100 eV screening cutoff) on 16 vCPUs (AMD EPYC).", "r²SCAN single point with band energies (8 atoms, 128 k-points, bands at 18 k-points): 11 s on 4 vCPUs (AMD EPYC).", "r²SCAN+SOC single point with band energies (8 atoms, 75 k-points, with a search for the band edges over many further k-points): 19 s on 16 vCPUs (AMD EPYC).", "Together these used 34 vCPU-minutes."]}}